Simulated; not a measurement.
{"formula": "SrCaSn", "space_group": "Pnma", "property": "spin–orbit splittings at the band edges", "method": {"name": "r²SCAN with spin–orbit coupling", "program": "dft", "known_error": "In our tests on 11 semiconductors with no atom heavier than tellurium, r²SCAN's split-off energies were typically 5% under the measured ones (in Carrier and Wei, arXiv:cond-mat/0403409), while its gaps are usually too narrow, and its spin splittings have had only one test against measurement (Sakano et al., arXiv:1205.3005)."}, "notes": ["The bands, and so the gap, were made self-consistent with spin–orbit coupling, with no atom moved.", "The crystal has an inversion, which with time reversal keeps every level twofold, so no band's spins are split.", "Coordinates of k are in the reciprocal axes of the conventional cell."], "structure": {"cell": {"a": 8.455, "b": 5.17, "c": 9.609}, "sites": [["Sr", "4c", 0.0211, 0.25, 0.1821], ["Ca", "4c", 0.1488, 0.25, 0.5714], ["Sn", "4c", 0.2652, 0.25, 0.8916]], "relaxed_in": "r²SCAN", "starting_structure": "a measured one from the Crystallography Open Database"}, "values": {"r²SCAN_gap_without_the_coupling_eV": 0.6, "r²SCAN_gap_with_the_coupling_eV": 0.56, "valence_top_at": "near k = (0, 0.04, 0)", "conduction_bottom_at": "Γ", "valence_spin_splitting_meV": 0, "valence_spin_splitting_coefficient_α_eV_Å": 0, "conduction_spin_splitting_meV": 0, "conduction_spin_splitting_coefficient_α_eV_Å": 0}, "ground_state": {"method": "r²SCAN", "program": "dft", "energy_above_hull_meV_per_atom": 0, "magnetic_order": "none"}, "notes_on_the_results": {"notes": ["Without the coupling, neither edge is a threefold level that lies clear of the other bands, so no split-off energy is given.", "The remaining notes are on the crystal's structure and ground state.", "At its size, the gap in r²SCAN is typically 20 to 40% too narrow, by our tests, and can be under half the real one."]}, "run_times": {"this_property": ["r²SCAN+SOC single point with band energies (12 atoms, 54 k-points, with a search for the band edges over many further k-points): 19 s on 16 vCPUs (AMD EPYC)."]}}